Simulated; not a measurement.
{"formula": "La3RhSb", "space_group": "Pnma", "property": "plasma frequency and Fermi velocity", "method": {"name": "r²SCAN+rVV10", "program": "The DFT code and BoltzTraP2 26.3.1", "known_error": "In our tests on 28 metals, its plasma frequencies missed the measured ones by 13% in the median and were mostly too high, most of all in the magnets Fe and FeSn, at 1.7 and 2.6 times the measured."}, "notes": ["BoltzTraP2 interpolated the bands from 444 irreducible k-points. The sums over the Fermi surface are at 300 K, without spin–orbit coupling. The plasma frequency is Drude's, unscreened. All electrons are taken to have one mean free path λ, which isn't calculated. Correlations that make electrons heavier are left out."], "values": {"plasma_frequency_eV": 1.67, "rms_fermi_velocity_1e5_m_per_s": 1.99, "resistivity_times_mean_free_path_1e-16_ohm_m2": 37.2, "lowest_plasma_frequency_eV": 1.45, "highest_plasma_frequency_eV": 1.96, "resistivity_times_mean_free_path_along_best_axis_1e-16_ohm_m2": 27.0, "resistivity_times_mean_free_path_along_worst_axis_1e-16_ohm_m2": 51.2}, "structure": {"cell": {"a": 8.387, "b": 4.73, "c": 15.165}, "sites": [["La", "4c", 0.0345, 0.25, 0.1002], ["La", "4c", 0.1388, 0.25, 0.5088], ["La", "4c", 0.3069, 0.25, 0.7834], ["Rh", "4c", 0.1765, 0.25, 0.9363], ["Sb", "4c", 0.4161, 0.25, 0.1788]], "relaxed_in": "r²SCAN+rVV10", "starting_structure": "a calculated one from the Alexandria database"}, "ground_state": {"method": "r²SCAN+rVV10", "program": "dft", "energy_above_hull_meV_per_atom": 0, "magnetic_order": "none"}, "notes_on_the_results": {"notes": ["The plasma frequency is 1.96 eV along b, 1.56 along a and 1.45 along c, with a root mean square of 1.67. On their own k-mesh, these sums have 0.81 states per eV and atom at the Fermi level.", "The resistivity times λ is 27.0 × 10⁻¹⁶ Ω m² along b, 41.5 along a and 51.2 along c, with a harmonic mean of 37.2."]}, "run_times": {"this_property": ["r²SCAN+rVV10 single point with band energies, 7 runs (20 atoms, 80 k-points): from 52 s to 2.8 min (both of those: bands at 320 k-points) on 16 vCPUs, summing to 9.9 min.", "BoltzTraP2, band interpolation and Boltzmann transport, 4 runs (20 atoms, 12 bands): from 2 s (36 irreducible k-points) to 3 s (444 irreducible k-points) on 4 vCPUs (Intel Xeon), summing to 9 s.", "Together these used 2.6 vCPU-hours."]}}